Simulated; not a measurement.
{"formula": "Sc2Pd3In2", "space_group": "R-3m", "property": "electric field gradients and quadrupole couplings", "method": {"name": "r²SCAN", "program": "our DFT code", "known_error": "In our tests on 74 crystals, 83 quadrupole couplings of various elements lay typically 10% from the measured ones, and within 25% four times in five, though small ones can be far off."}, "notes": ["The gradients are for atoms at rest. Vzz is the tensor's principal value of largest size. A coupling is the size of eQVzz/h, for the isotope's tabulated quadrupole moment Q (Stone, IAEA, INDC(NDS)-0833, 2021). A site's number counts its element's sites in the structure's order.", "Spin–orbit coupling is left out, which can move the gradients at and beside In. In our tests it moved some heavy elements' by next to nothing, and Bi's in Bi₂Se₃ by over half."], "caution": "Some of these results are doubtful; see the notes after them.", "values": {"sites": {"Sc": {"Vzz_1e21_V_per_m2": 4.2, "asymmetry": 0.0, "isotope": "45Sc", "quadrupole_coupling_size_MHz": 22.3, "highest_NQR_line_MHz": 4.78}, "Pd1": {"Vzz_1e21_V_per_m2": -0.46, "asymmetry": 0.0, "isotope": "105Pd", "quadrupole_coupling_size_MHz": 7.33, "highest_NQR_line_MHz": 2.2}, "Pd2": {"Vzz_1e21_V_per_m2": 2.47, "asymmetry": 0.0, "isotope": "105Pd", "quadrupole_coupling_size_MHz": 39.4, "highest_NQR_line_MHz": 11.8}, "In": {"Vzz_1e21_V_per_m2": -8.46, "asymmetry": 0.0, "Vzz_axis": "along c (towards a neighbouring Pd)", "isotope": "115In", "quadrupole_coupling_size_MHz": 158, "highest_NQR_line_MHz": 26.3}}}, "structure": {"cell": {"a": 4.664, "c": 21.376}, "sites": [["Sc", "6c", 0, 0, 0.3833], ["Pd", "3a", 0, 0, 0], ["Pd", "6c", 0, 0, 0.256], ["In", "6c", 0, 0, 0.1291]], "relaxed_in": "r²SCAN", "starting_structure": "a calculated one from the Alexandria database"}, "ground_state": {"method": "r²SCAN", "program": "our DFT code", "energy_above_hull_meV_per_atom": 66, "magnetic_order": "none"}, "notes_on_the_results": {"notes": ["By Löwdin's projections, In's p orbital along the axis of Vzz holds 0.87 electrons, and the two across it 0.76 each on average. These counts move charge from anions to cations, so they compare only between sites with like neighbours, and to about 0.03 electron. In our tests an imbalance of under 0.2 electron followed the gradient poorly.", "The gradient at Pd1 and Pd2 is what is left of large parts that cancel. In our repeats of gradients over 0.3 × 10²¹ V/m² that passed our other checks, our DFT code's and VASP's sizes differed by over a quarter at 3 of 36 sites of Pd and 12 of 55 of Pt.", "At Sc, Pd1 and Pd2, a coarser mesh of k-points may change the gradient by up to a quarter, or by 0.04 × 10²¹ V/m² where it is small."]}, "run_times": {"this_property": ["Our DFT code, r²SCAN single point with electric field gradients (7 atoms, 2,916 k-points): 14 s on 16 vCPUs (AMD EPYC).", "Our DFT code, r²SCAN single point with electric field gradients (7 atoms, 1,372 k-points): 16 s on 4 vCPUs (AMD EPYC).", "Our DFT code, r²SCAN single point (7 atoms, 864 k-points): 22 s on 4 vCPUs (AMD EPYC).", "Together these used 6.3 vCPU-minutes."]}}